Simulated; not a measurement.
{"formula": "ZnFeIrO6", "space_group": "P-31c", "property": "electric field gradients and quadrupole couplings", "method": {"name": "r²SCAN+U (U = 2.5 eV on Fe)", "program": "dft", "known_error": "These runs use the DFT code's usual PAW data, as the ground state did."}, "notes": ["The gradients are for atoms at rest. Vzz is the tensor's principal value of largest size. A coupling is the size of eQVzz/h, for the isotope's tabulated quadrupole moment Q (Stone, IAEA, INDC(NDS)-0833, 2021).", "Spin–orbit coupling is left out, which can move the gradients at and beside Ir. In our tests it moved some heavy elements' by next to nothing, and Bi's in Bi₂Se₃ by over half.", "The gradient at Ir depends on how its open d shell is filled, which spin–orbit coupling, left out here, can change. In our tests on four salts of Fe with nearly degenerate d orbitals, the splittings were mostly 1.6 to 3 times too large.", "The remaining notes are on the crystal's structure and ground state.", "The magnetic orders were compared without spin–orbit coupling, which is strong on Ir, and can change which is lowest.", "r²SCAN+U can choose the wrong magnetic order, or give one to a crystal that really has none."], "caution": "The crystal's structure or ground state is in some doubt; see the notes after the results.", "structure": {"cell": {"a": 5.008, "c": 8.799}, "sites": [["Zn", "2b", 0, 0, 0], ["Fe", "2c", "1/3", "2/3", 0.25], ["Ir", "2d", "2/3", "1/3", 0.25], ["O", "12i", 0.0035, 0.3527, 0.6318]], "relaxed_in": "r²SCAN+U (U = 2.5 eV on Fe)", "starting_structure": "a calculated one from the Alexandria database"}, "values": {"sites": {"Zn": {"Vzz_1e21_V_per_m2": -3.98, "asymmetry": 0.49, "isotope": "67Zn", "quadrupole_coupling_size_MHz": 11.7, "highest_NQR_line_MHz": 3.38}, "Fe": {"Vzz_1e21_V_per_m2": 1.05, "asymmetry": 0.43}, "Ir": {"Vzz_1e21_V_per_m2": -8.0, "asymmetry": 0.66, "Vzz_axis": "at right angles to c", "isotope": "191Ir", "quadrupole_coupling_size_MHz": 158, "highest_NQR_line_MHz": 84.5}, "O": {"Vzz_1e21_V_per_m2": -7.56, "asymmetry": 0.14, "isotope": "17O", "quadrupole_coupling_size_MHz": 4.68, "highest_NQR_line_MHz": 1.4}}}, "ground_state": {"method": "r²SCAN+U", "program": "dft", "energy_above_hull_meV_per_atom": 120, "magnetic_order": "antiferromagnetic", "kind_of_order_is_decided_in_this_method": false}, "notes_on_the_results": {"notes": ["By Löwdin's projections in the DFT code, Ir's d orbitals hold 6.57 electrons, and dxy + dx²−y² − (dxz + dyz)/2 − dz² is −0.03, with z along the axis of Vzz. These counts move charge from anions to cations, so they compare only between sites with like neighbours, and to about 0.03 electron. A positive imbalance makes Vzz more positive, but uneven p orbitals, which aren't counted, often outweigh it.", "The gradient at Ir is less sure than the known error says.", "The gradients are those of the magnetic state, whose order, uneven filling of the orbitals or slight distortion can give a site a gradient or an asymmetry that the structure's symmetry forbids. Where it makes a site's atoms differ, the largest is given. Vzz runs from −7.56 to +6.39 at O. An NQR line leaves out the hyperfine field of that order, which would split it.", "The remaining notes are on the crystal's structure and ground state.", "The magnetic order is undecided, since the states that were compared may fill their orbitals differently.", "In its magnetic order, a distortion strains the crystal by up to 1.7% and shifts atoms by up to 0.08 Å, which is averaged out in the structure that is given.", "The electrons with a U may settle in several states, and this is the lowest that a search found in this cell.", "The ground state's band edges weren't searched for again with spin–orbit coupling, so its gap with that may be too wide.", "The crystal has moments on Ir, which has no U, and in our tests on such compounds so narrow a gap in r²SCAN+U was typically a seventh of HSE06's."]}, "run_times": {"this_property": ["r²SCAN+U single point with electric field gradients (36 atoms, 192 k-points, spin-polarised): 2.5 min on 16 vCPUs (Intel Xeon).", "r²SCAN+U single point (36 atoms, 192 k-points, spin-polarised): 77 s on 16 vCPUs (AMD EPYC).", "Together these used 60 vCPU-minutes."]}}